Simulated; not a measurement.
{"title": "The resistivity that dilute P adds to Al3Sc", "method": "Plane-wave PAW DFT in our DFT code, at 570 eV with a Fermi–Dirac smearing of 0.1 eV. In a small cell of 64 sites, r²SCAN relaxed each defect from one or more shaken starts with no symmetry, and the lowest end was searched for lower electronic and magnetic states in each functional but LAK, which is run without spin, and only where r²SCAN finds no moment. A moment that gains under 0.01 eV is dropped. That form, and up to two within 0.2 eV of it, were then relaxed with their symmetry held in a large cell of 216 sites at the crystal's own lattice, which chose between them. The resistivity is that of a lone defect in the infinite metal, to all orders in the large cell's self-consistent potential (on 3×3×3 k-points), and is averaged over its equivalent sites and orientations. One at.% is one defect for each 100 of the crystal's atoms. PBEsol, RPBE and LAK take the same structure, scaled to their own volume of the crystal. It's the cold, dilute limit, with no phonons, clusters or Kondo effect, and with no spin–orbit coupling unless that is named.", "our tests": "In our r²SCAN tests on about ten symmetric defects in six good metals, a denser mesh or a smearing of 0.04 eV changed the resistivity by at most 2%, and a cell of half the size by at most 4% (or 5% for one very weak scatterer). On 28 impurities' places, about twice as many fresh starts of the same kinds found nothing lower by more than about 0.01 eV, but other kinds of start often did. The functionals' spread is no bound on the error. Every guest between the sites also had a separate search, which began with it in a host atom's place. That found a lower form for about one in twelve, all in compounds, and their records give that form or tell of it. About half of all the guests between the sites also had a wider search in VASP, which led to a form lower than ours for about 4% of them, so some of the rest probably have one too. Where H, B, C, N, O, F, P, S, Cl or Ar stands for a host atom, it was also searched from farther off that site. That found a lower form or pair at about one site in five, as their records say. Other guests had that search only in a few roomy hosts. About 600 of the searched sites also had a wider search in VASP, which led to a still lower form or pair at about 4% of them, so some of the rest probably have one too.", "lab check": "This method passed its lab check on elemental metals. The main method differed from the measured residual resistivities of 67 solutes and vacancies, in 12 elemental metals, by 30% on average, where our limit for passing is 35%. The 6 vacancies were off by a factor of 1.6 on average (5 too high), and the 12 solutes in cobalt by a factor of 1.6 on average (11 too low). The worst was a magnetic solute, too low by a factor of 4.9 in r²SCAN, but within a quarter in three other functionals. The main method differed from 6 less certain values, among them Ru's only two, by a factor of 2.3 on average. We found no measurement for Rh, Ir or a compound.", "host": {"formula": "Al3Sc", "structure": "L12", "space group": "Pm-3m (221)", "a, b and c in r²SCAN, Å": [4.087, 4.087, 4.087]}, "defects": [{"defect": "P begun between the sites, with a host atom displaced", "the added resistivity in the dilute limit, in µΩ·cm per at.%, as a mean over directions": {"r²SCAN": 16.5, "PBEsol": 16.2, "RPBE": 17.1, "LAK": 17.1}, "the methods' range, as % of their mean": 5, "that resistivity from the small cell, in r²SCAN": {"relaxed": 16.9}, "the relaxed defect, in r²SCAN": {"nearest atoms' distances from it, Å (and those of their sites in the perfect crystal)": ["1 Al at 2.25 (0.92)", "4 Al at 2.48 (2.33)"], "largest move of a host atom, Å": 1.33, "swelling of the crystal at a fixed number of sites, Å³, from the stress": 21.2}, "search": {"starts": 4, "of which ended in this form": 2, "next lowest ends, in r²SCAN": [{"eV higher, in the small cell": 0.89, "nearest atoms": {"Al": 4, "Sc": 2}, "shortest distance, Å": 2.28}]}, "doubts": ["Some of these results are doubtful; see the notes after them."], "notes_on_the_results": {"doubts": ["A host atom has moved 1.33 Å from its site, so the name says only how the defect began, and the method is less reliable for it.", "Its r²SCAN energy of formation is about 0.3 eV lower than in the small cell, and so may not have converged."]}}, {"defect": "P bound to a vacancy on the Sc site", "the added resistivity in the dilute limit, in µΩ·cm per at.%, as a mean over directions": {"r²SCAN": 15.9, "PBEsol": 15.7, "RPBE": 16.2, "LAK": 16.0}, "the methods' range, as % of their mean": 3, "that resistivity from the small cell, in r²SCAN": {"relaxed": 15.7, "with the host's atoms left on their sites": 15.7}, "the relaxed defect, in r²SCAN": {"nearest atoms' distances from it, Å (and those of their sites in the perfect crystal)": ["4 Al at 2.38 (2.27)"], "largest move of a host atom, Å": 0.13, "distance from the site's middle, Å": 1.07, "swelling of the crystal at a fixed number of sites, Å³, from the stress": 4.3, "Bader charge, e": -2.54, "host atoms' median Bader charges, e": {"Sc": 1.26, "Al": -0.42}}, "search": {"starts": 2, "of which ended in this form": 2}}, {"defect": "P on the Al site", "the added resistivity in the dilute limit, in µΩ·cm per at.%, as a mean over directions": {"r²SCAN": 6.93, "PBEsol": 7.48, "RPBE": 10.3, "LAK": 6.9}, "the methods' range, as % of their mean": 43, "that resistivity from the small cell, in r²SCAN": {"relaxed": 6.96, "with the host's atoms left on their sites": 6.75}, "the relaxed defect, in r²SCAN": {"nearest atoms' distances from it, Å (and those of their sites in the perfect crystal)": ["4 Sc at 2.77 (2.89)", "8 Al at 2.95 (2.89)"], "largest move of a host atom, Å": 0.12, "swelling of the crystal at a fixed number of sites, Å³, from the stress": -3.2, "Bader charge, e": -1.66, "host atoms' median Bader charges, e": {"Sc": 1.26, "Al": -0.42}}, "search": {"starts": 2, "of which ended in this form": 2}}], "where it sits": {"about": "Each place's energy over the lowest one's, in eV, with any host atom that it replaces returned to the crystal. Vibrations are left out, and this doesn't say how much dissolves. The energies depend on the host's chemical potentials, and are given at the two outer bounds, where one of its own point defects costs nothing. A compound that forms a second phase first can stop an eV or more short of either. A functional is left out if those defects lack it, or if in it they would form by themselves. A place that is lowest at both bounds is lowest at any composition, and otherwise these don't settle it.", "at the bound that is rich in Al": {"begun between the sites, with a host atom displaced": {"r²SCAN": 1.3, "PBEsol": 1.51, "RPBE": 1.26}, "bound to a vacancy on the Sc site": {"r²SCAN": 0.03, "PBEsol": 0.0, "RPBE": 0.0}, "on the Al site": {"r²SCAN": 0.0, "PBEsol": 0.05, "RPBE": 0.05}}, "at the bound that is rich in Sc": {"begun between the sites, with a host atom displaced": {"r²SCAN": 2.17, "PBEsol": 2.31, "RPBE": 1.96}, "bound to a vacancy on the Sc site": {"r²SCAN": 3.49, "PBEsol": 3.33, "RPBE": 2.92}, "on the Al site": {"r²SCAN": 0.0, "PBEsol": 0.0, "RPBE": 0.0}}, "halfway between those": {"begun between the sites, with a host atom displaced": {"r²SCAN": 1.73, "PBEsol": 1.88, "RPBE": 1.59}, "bound to a vacancy on the Sc site": {"r²SCAN": 1.76, "PBEsol": 1.64, "RPBE": 1.44}, "on the Al site": {"r²SCAN": 0.0, "PBEsol": 0.0, "RPBE": 0.0}}}, "series": ["The resistivity of P between the sites in conductors for wiring", "The resistivity of foreign atoms between the sites of Al3Sc", "The resistivity of P in place of an atom in conductors for wiring", "The resistivity of foreign atoms on the Sc site of Al3Sc", "The resistivity of foreign atoms on the Al site of Al3Sc"], "structures, in r²SCAN": {"crystal": {"primitive vectors, Å": [[4.0871, 0.0, 0.0], [0.0, 4.0871, 0.0], [0.0, 0.0, 4.0871]], "atoms, Å": ["Sc 0 0 0", "Al 0 2.0435 2.0435", "Al 2.0435 0 2.0435", "Al 2.0435 2.0435 0"], "supercell, in primitive vectors": [[3, 0, 3], [0, 3, 3], [-3, 0, 3]]}, "P begun between the sites, with a host atom displaced": {"place in the crystal, Å": [2.044, 3.169, 2.044], "nearest atoms, from there": ["P 0 0 0", "Al 0 2.252 0", "Al 2.12 -1.284 0", "Al -2.12 -1.284 0", "Al 0 -1.284 -2.12", "Al 0 -1.284 2.12", "Sc 1.918 0.941 -1.918", "Sc 1.918 0.941 1.918", "Sc -1.918 0.941 1.918", "Sc -1.918 0.941 -1.918", "Al 0 -3.228 0", "Al 2.364 3.083 0", "Al 0 3.083 2.364", "Al -2.364 3.083 0", "Al 0 3.083 -2.364", "Al 4.095 0.895 0", "Al 0 0.895 4.095", "Al 0 0.895 -4.095", "Al -4.095 0.895 0", "Sc 2.057 -3.223 -2.057", "Sc -2.057 -3.223 -2.057", "Sc -2.057 -3.223 2.057", "Sc 2.057 -3.223 2.057"]}, "P bound to a vacancy on the Sc site": {"place in the crystal, Å": [0.0, 0.0, 0.0], "nearest atoms, from there": ["P 0 1.066 0", "Al -2 -1.976 0", "Al 0 -1.976 -2", "Al 0 -1.976 2", "Al 2 -1.976 0", "Al 2.02 -0.023 2.02", "Al 2.02 -0.023 -2.02", "Al -2.02 -0.023 -2.02", "Al -2.02 -0.023 2.02", "Al 0 2.039 2.171", "Al 2.171 2.039 0", "Al 0 2.039 -2.171", "Al -2.171 2.039 0", "Sc 0 4.048 0", "Sc 0 -4.078 0", "Sc 4.125 -0.014 0", "Sc 0 -0.014 4.125", "Sc 0 -0.014 -4.125", "Sc -4.125 -0.014 0", "Al -2.034 -4.069 2.034", "Al 2.034 -4.069 -2.034", "Al 2.034 -4.069 2.034", "Al -2.034 -4.069 -2.034"]}, "P on the Al site": {"place in the crystal, Å": [0.0, 2.044, 2.044], "nearest atoms, from there": ["P 0 0 0", "Sc 0 -1.956 -1.956", "Sc 0 -1.956 1.956", "Sc 0 1.956 1.956", "Sc 0 1.956 -1.956", "Al -2.103 0 2.063", "Al 2.103 -2.063 0", "Al 2.103 0 -2.063", "Al 2.103 0 2.063", "Al 2.103 2.063 0", "Al -2.103 -2.063 0", "Al -2.103 0 -2.063", "Al -2.103 2.063 0", "Al 0 0 4.07", "Al 0 0 -4.07", "Al 0 4.07 0", "Al 0 -4.07 0", "Al 4.101 0 0", "Al -4.101 0 0"]}}, "run_times": ["r²SCAN relaxation of the perfect crystal in our DFT code (4 atoms): 6 s on 8 vCPUs (AMD EPYC).", "r²SCAN relaxations from several starts, without symmetry, in our DFT code, 3 runs (64 to 65 atoms): 712 to 1,519 s each on 16 vCPUs (AMD EPYC, Intel Xeon).", "r²SCAN search for lower electronic states in our DFT code, 3 runs (64 to 65 atoms): 174 to 382 s each on 16 vCPUs (Intel Xeon, Intel Xeon 6975P-C).", "PBEsol stresses of the perfect crystal, for its volume, in our DFT code (4 atoms): 9 s on 8 vCPUs (AMD EPYC).", "PBEsol search for lower electronic states in our DFT code, 3 runs (64 to 65 atoms): 57 to 61 s each on 16 vCPUs (AMD EPYC).", "RPBE stresses of the perfect crystal, for its volume, in our DFT code (4 atoms): 8 s on 8 vCPUs (AMD EPYC).", "RPBE search for lower electronic states in our DFT code, 3 runs (64 to 65 atoms): 67 to 90 s each on 16 vCPUs (AMD EPYC, Intel Xeon 6975P-C).", "r²SCAN relaxation in our DFT code, 3 runs (216 to 217 atoms): 81 to 304 s each on 16 vCPUs (AMD EPYC, Intel Xeon 6975P-C).", "r²SCAN residual resistivity in our DFT code, 8 runs (64 to 217 atoms): 30 to 483 s each on 16 vCPUs (AMD EPYC, AMD EPYC 9755, Intel Xeon 6975P-C, Intel Xeon Platinum 8375C).", "PBEsol residual resistivity in our DFT code, 3 runs (216 to 217 atoms): 209 to 319 s each on 16 vCPUs (AMD EPYC, Intel Xeon 6975P-C).", "RPBE residual resistivity in our DFT code, 3 runs (216 to 217 atoms): 254 to 539 s each on 16 vCPUs (AMD EPYC, Intel Xeon, Intel Xeon 6975P-C).", "LAK stresses of the perfect crystal, for its volume, in our DFT code (4 atoms): 9 s on 8 vCPUs (AMD EPYC).", "LAK residual resistivity in our DFT code, 3 runs (216 to 217 atoms): 190 to 492 s each on 16 vCPUs (AMD EPYC, Intel Xeon).", "r²SCAN single point on the perfect supercell in our DFT code, 2 runs (64 to 216 atoms): 6 to 13 s each on 16 vCPUs (AMD EPYC).", "PBEsol single point on the perfect supercell in our DFT code (216 atoms): 13 s on 16 vCPUs (AMD EPYC).", "RPBE single point on the perfect supercell in our DFT code (216 atoms): 12 s on 16 vCPUs (AMD EPYC).", "r²SCAN stresses of the perfect crystal, for its volume, in our DFT code (4 atoms): 10 s on 8 vCPUs (AMD EPYC)."]}